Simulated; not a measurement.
{"formula": "Ba2PtCmO6", "space_group": "Fm-3m", "property": "relaxed structure and formation energy", "method": {"name": "r²SCAN", "program": "dft", "known_error": "On compounds of Pa to Cm in our tests, with or without rVV10, it missed over 50 measured formation enthalpies by 0.07 to 0.08 eV per atom and 147 volumes by 2.2% on average."}, "notes": ["DFT took every step of the relaxation. No distortion of lower symmetry was looked for, except any that an order of spins or orbitals brings, so the crystal may be unstable against one.", "The values with spin–orbit coupling rest on a further run, with no atom moved and the spins started along c. All the others leave it out. With Pa to Cm we haven't tested the coupling's effect on the formation energy against measurement, and it can differ much between functionals and between programs.", "The hull is built from a list of measured and predicted phases of these elements, in the same method. Most of those were relaxed by a learned potential and then loosely by DFT, which in a few left the potential's cell as it was.", "In our tests the cohesive energies of 22 transition metals missed by 0.4 eV per atom on average, and a compound carries its elements' errors in proportion.", "In our tests the cohesive energies of Th to Cm missed by up to 1 eV per atom.", "The density takes Cm's mass number as 247.", "The states at the Fermi level are averaged over about 0.1 eV.", "Our list of phases has no other structure of this formula, so none was compared.", "Nearly all the compounds of Cm from which the hull is built are copies of like elements' compounds, so a missing competing phase is likelier than usual.", "Curium has no stable isotope, so this crystal is radioactive.", "Without a U, r²SCAN can turn an insulating oxide or halide with moments into a metal.", "r²SCAN can choose the wrong magnetic order in a metal."], "values": {"formation_energy_eV_per_atom": -2.413, "energy_above_hull_meV_per_atom": 0, "cohesive_energy_eV_per_atom": 5.47, "band_gap_eV": 0.0, "states_at_fermi_level_per_eV_per_atom": 0.98, "unenhanced_sommerfeld_coefficient_mJ_per_K2_per_mol_of_atoms": 2.3, "density_g_per_cm3": 8.97, "volume_Å3_per_atom": 15.04, "magnetic_order": "ferromagnetic", "kind_of_order_is_decided_in_this_method": true, "net_moment_μB_per_formula_unit": 6.0, "formation_energy_with_spin_orbit_eV_per_atom": -2.444, "band_gap_with_spin_orbit_eV": 0.0, "states_at_fermi_level_with_spin_orbit_per_eV_per_atom": 0.84, "dimensions_of_bonding": 3, "is_polar": false, "nearest_neighbours_Å": {"Pt–O": 2.0, "Cm–O": 2.22, "Ba–O": 2.99}, "neighbours": {"Ba": "12 O at 2.99 Å [BaO₁₂ cuboctahedron]", "Pt": "6 O at 2.00 Å [PtO₆ octahedron]", "Cm": "6 O at 2.22 Å [CmO₆ octahedron]", "O": "1 Pt at 2.00 Å, 1 Cm at 2.22 Å and 4 Ba at 2.99 Å"}, "shortest_distances_of_other_pairs_Å": {"Ba–Pt": 3.66, "Ba–Cm": 3.66}, "lowest_mixture_of_other_formulas": [{"formula": "BaPtO3", "space_group": "P6_3cm", "share_of_atoms": 0.5, "formation_energy_eV_per_atom": -1.738, "structure_is_by_analogy": true}, {"formula": "BaCmO3", "space_group": "Pnma", "share_of_atoms": 0.5, "formation_energy_eV_per_atom": -3.057, "structure_is_by_analogy": true}], "energy_above_that_mixture_meV_per_atom": -15}, "structure": {"cell": {"a": 8.442}, "sites": [["Ba", "8c", 0.25, 0.25, 0.25], ["Pt", "4a", 0, 0, 0], ["Cm", "4b", 0.5, 0.5, 0.5], ["O", "24e", 0.2365, 0, 0]], "relaxed_in": "r²SCAN", "before_relaxation": {"source": "a guess, made by putting other elements into another crystal's structure, with its cell estimated from like compounds, by learned potentials and a fit to DFT's volumes", "space_group": "Fm-3m", "cell": {"a": 8.44}, "sites": [["Ba", "8c", 0.25, 0.25, 0.25], ["Pt", "4a", 0, 0, 0], ["Cm", "4b", 0.5, 0.5, 0.5], ["O", "24e", 0.2387, 0, 0]]}}, "notes_on_the_results": {"notes": ["Through its 12 O, Ba shares faces with 6 Ba, 4 Pt and 4 Cm, and corners with 12 Ba. Through its 6 O, Pt shares faces with 8 Ba, and corners with 6 Cm. Through its 6 O, Cm shares faces with 8 Ba, and corners with 6 Pt.", "The formation energy is relative to bcc Ba, fcc Pt, antiferromagnetic distorted double hcp Cm and O₂ molecules.", "The relaxed crystal is itself among the listed phases, one built by analogy with a form of Ba₂CePtO₆."]}, "run_times": {"relaxation_and_ground_state": ["r²SCAN single point, 11 runs (spin-polarised): from 16 s (10 atoms, 4×4×4 k-mesh) to 60 s (10 atoms, 864 k-points) on 4 vCPUs (Intel Xeon), summing to 6.2 min.", "r²SCAN single point, 3 runs (spin-polarised): from 14 s (20 atoms, 108 k-points, light settings) to 87 s (40 atoms, 64 k-points, light settings) on 16 vCPUs (Intel Xeon), summing to 3.0 min.", "r²SCAN relaxation, 2 runs (spin-polarised): 16 s (10 atoms, 7×7×7 k-mesh, 5 steps) and 67 s (20 atoms, 150 k-points, 7 steps) on 16 vCPUs (AMD EPYC).", "r²SCAN single point with band energies (10 atoms, 864 k-points, bands at 68 k-points, spin-polarised): 24 s on 16 vCPUs (Intel Xeon).", "r²SCAN single point with band energies, 2 runs (10 atoms, 864 k-points, spin-polarised): 67 s (bands at 19 k-points) and 2.0 min (bands at 15 k-points) on 4 vCPUs (Intel Xeon).", "r²SCAN single point with density of states (10 atoms, 5×5×5 k-mesh, 10×10×10 k-mesh for the density of states, spin-polarised): 27 s on 4 vCPUs (Intel Xeon).", "r²SCAN+SOC single point with density of states (10 atoms, 5×5×5 k-mesh, 10×10×10 k-mesh for the density of states): 37 s on 16 vCPUs (AMD EPYC).", "Together these used 2.1 vCPU-hours."]}}